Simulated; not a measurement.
{"property": "adsorption energy beyond DFT", "adsorbate": "SiH4", "adsorbate_name": "silane", "adsorbate_formula": "H4Si", "surface": "bare MgO(100)", "series": ["Adsorption of the hydrides of Si, P, S and Cl on bare MgO(100), changing the element", "Adsorption of the chlorosilanes on bare MgO(100), changing the number of Cl", "Adsorption of the methylsilanes on bare MgO(100), changing the number of methyl groups", "Adsorption of the dimethylaminosilanes on bare MgO(100), changing the number of amino groups", "Adsorption of the compounds SiX4 on bare MgO(100), changing the ligands", "Adsorption of the compounds MH4 on bare MgO(100), changing the central atom M", "Adsorption of SiH4 on bare oxides, changing the oxide"], "definition": "The energy of the slab with one adsorbate, less those of the relaxed clean slab and the free adsorbate, so that a negative one means binding. It has no zero-point, thermal or spin–orbit term.", "slab": "The slab was cut from the bulk crystal, with 3 planes, of which the lowest is held. Its back is bare and relaxed. Its cell has 48 Mg and 48 O, and one adsorbate on one side, which is 0.71 per nm².", "structures": "A value beyond DFT is from single points on r²SCAN+rVV10's lattice and structures, and not at its own minimum. The structure with the adsorbate is the lowest found in which it stays whole, from poses that learned potentials proposed. No atom of it is within bonding distance of the surface, and it has no ordinary hydrogen bond.", "methods": {"RPA": "Exact exchange and the RPA's correlation on PBEsol's orbitals, with PAW, cutoffs of 570 eV for the orbitals and 200 eV for the response, and the DFT code's own corrections for that cutoff and for the mesh. It takes the whole slab, without spin, in a cell 20 Å high, with the Γ point, and the free adsorbate in a box. rSE adds renormalised single excitations.", "the functionals": "Plane-wave PAW DFT, with a dipole correction and Gaussian smearing of 0.01 eV, extrapolated to none. r²SCAN+rVV10 relaxed the slabs at a cutoff of 570 eV with the Γ point. rev-vdW-DF2, RPBE-D3, HSE06-D3 and ωB97M-V are self-consistent single points on those structures, at 510 eV (570 for ωB97M-V). D3 is the dftd3 library's, with zero damping for RPBE and Becke–Johnson damping for HSE06. The free adsorbate is in a box, at Γ. The DFT code's cutoffs are the middle of a smooth edge, and its single points have its search for lower electronic states. The slab's runs have no spin, and that with the adsorbate was tested for a magnetic state."}, "known_errors": {"beyond DFT": "This sort of face and adsorbate is unchecked against measurements. Against 25 measured energies of small molecules on bare MgO, TiO₂ and ZnO, RPA+rSE erred by 0.15 eV (24%) on average, nearly all by binding too strongly, which met our marks; RPA erred by 0.09 eV (15%) on average, which met our marks; r²SCAN+rVV10 erred by 0.12 eV (20%) in the same cases. In 76 adsorptions on covalent faces, mostly weak ones (with a median of 0.4 eV), correcting a cluster to CCSD(T) moved RPA+rSE by 0.03 eV (6%) on average, and the RPA alone lay 0.09 eV (17%) from the result. In tests of convergence alone, a finer mesh or a higher response cutoff moved the RPA by 0.01 eV (1%) on average.", "the functionals": "Against 25 measured energies of small molecules on bare MgO, TiO₂ and ZnO, r²SCAN+rVV10 passed our check. It missed them by 0.12 eV on average (20% of their mean), always binding too strongly, and changes between like cases by 0.08 eV (23%). The other methods' errors in the energies were 9% in rev-vdW-DF2, 17% in RPBE-D3, 24% in HSE06-D3 and 19% in ωB97M-V. None of those adsorbates had Si, so this case counts as unchecked. In 76 adsorptions of molecules on silicon and, less often, its oxide and nitride, mostly weak ones, the mean differences from our values corrected to CCSD(T) were 8% (0.05 eV) for r²SCAN+rVV10, 10% for rev-vdW-DF2, 12% for ωB97M-V, 15% for RPBE-D3 and 17% for HSE06-D3. In 70 random cases, two searches that were at least as thorough as this one differed by over 0.05 eV in five (by up to 1.2 eV, or about 50%), and in a sixth only one of them found a minimum with the molecule whole. So a lower structure is missed in a few per cent or more. In 25 cases, 1.3 to 2 times the area moved the energy by 0.02 eV on average (1%), and 0.19 at most. In 27 cases on nine crystalline faces, a slab half as thick again moved it by 0.01 eV on average (1%) and 0.08 at most, but on rutile TiO₂(110) the thickness moved it by up to 0.3 eV (12%)."}, "doubts": ["Some of these results are doubtful; see the notes after them."], "adsorption_energy_eV": {"RPA+rSE": -0.31, "RPA": -0.16, "r²SCAN+rVV10": -0.34, "rev-vdW-DF2": -0.25, "RPBE-D3": -0.45, "HSE06-D3": -0.48, "ωB97M-V": -0.35}, "agreement": "All the methods agree on the sign.", "parts_of_RPA+rSE_eV": {"without_correlation": 0.33, "RPA_correlation": -0.49, "single_excitations": -0.15}, "structure": {"about": "In Å, from the slab's nearest atom, with z along the outward normal.", "cell_ang": [[11.866, 0.0, 0.0], [0.0, 11.866, 0.0], [0.0, 0.0, 21.0]], "adsorbate": ["Si -1.48 -0.93 2.95", "H -2.71 -0.32 2.39", "H -1.48 -2.40 2.77", "H -1.48 -0.64 4.41", "H -0.26 -0.32 2.39"], "nearest_atoms_of_the_slab": ["Mg 0.00 0.00 0.00", "Mg -2.98 0.00 0.00", "O -1.49 -1.49 0.04", "O 1.48 -1.49 0.03", "O -4.46 -1.49 0.03", "Mg 0.00 -2.98 -0.01", "Mg -2.98 -2.98 -0.01", "O -1.49 1.48 0.03", "O -1.49 -4.45 0.03", "O 1.48 1.48 0.03", "O -4.46 1.48 0.03"]}, "notes_on_the_results": {"doubts": ["Single excitations make 45% or more of RPA+rSE's value, and in such cases it has mostly bound more strongly than CCSD(T), by about a quarter."]}, "run_times": ["the RPA on PBEsol's orbitals, in the DFT code, 2 runs (96 to 101 atoms): 51 to 53 s each on one H200.", "the RPA on PBEsol's orbitals, for the free adsorbate, in the DFT code (5 atoms): 13 s on one H200."]}